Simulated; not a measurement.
{"formula": "Li2AgSnF8", "space_group": "Cmmm", "property": "orbital make-up of the electronic states", "method": {"name": "r²SCAN, with Löwdin's projections of the states", "program": "our DFT code", "known_error": "In our tests on 61 crystals, our DFT code and VASP agreed within 0.05 eV on a centre and 1 point on a share nine times in ten, but another choice of orbitals often changes a share by 10 to 60% of itself, and typically moves a centre by 0.1 eV, or by 0.3 for an early metal's d and 0.7 for a metal's p."}, "notes": ["Our DFT code projects the states on free atoms' orbitals, made orthogonal by Löwdin's method, and our own script averages over energy, so counts and shares are approximate.", "A shell's centre is the mean energy of the middle 80% of its filled states, over all its element's atoms, and its marks are the means around their 10% and 90% points. Its count includes its share of the bonds, so a formally empty shell has one too.", "What a shell has below the lowest energy that is counted, as in the 2s bands of N, O and F, is left out, so its count can be short.", "Energies are from the valence-band top, and states are counted down to −12 eV, or −17 for Sn 5s. A shell may have gaps between its marks, so its centre is a mean and needn't be a level. Weight in a distant band can pull a mark far out, and the centre too.", "The shares of the highest filled and the lowest empty state are means over any states that are degenerate with them. Those within 0.3 eV can differ, since a flatter band nearby can outweigh that state.", "The rest of the states lies in shells that aren't named, such as most elements' outer s, or in no orbital, as between the atoms. Most metals' empty p shells aren't projected on, so their neighbours' counts and shares take in part of that weight.", "These states are calculated without spin–orbit coupling, which would split Sn 5p.", "The remaining notes are on the crystal's structure and ground state.", "r²SCAN can choose the wrong magnetic order, or give one to a crystal that really has none."], "caution": "The crystal's structure or ground state is in some doubt; see the notes after the results.", "values": {"filled_shells": {"Ag 4d": {"electrons_per_atom": 9.3, "centre_eV": -2.12, "lower_mark_eV": -4.5, "upper_mark_eV": -0.5}, "Sn 5s": {"electrons_per_atom": 0.5, "centre_eV": -7.14, "lower_mark_eV": -7.2, "upper_mark_eV": -6.9}, "Sn 5p": {"electrons_per_atom": 0.7, "centre_eV": -4.86, "lower_mark_eV": -5.3, "upper_mark_eV": -3.2}, "F 2p": {"electrons_per_atom": 5.7, "centre_eV": -3.13, "lower_mark_eV": -5.1, "upper_mark_eV": -1.6}}, "shares_within_0.3_eV_of_the_valence_band_top_percent": {"F 2p": 50, "Ag 4d": 46, "the rest": 4}, "shares_within_0.3_eV_of_the_conduction_band_bottom_percent": {"Ag 4d": 57, "F 2p": 37, "the rest": 6}, "shares_of_the_highest_filled_state_percent": {"F 2p": 52, "Ag 4d": 44, "the rest": 4}, "shares_of_the_lowest_empty_state_percent": {"Ag 4d": 57, "F 2p": 37, "the rest": 6}}, "structure": {"cell": {"a": 6.579, "b": 6.592, "c": 6.763}, "sites": [["Li", "4k", 0, 0, 0.233], ["Ag", "2b", 0.5, 0, 0], ["Sn", "2c", 0.5, 0, 0.5], ["F", "4g", 0.1915, 0, 0], ["F", "4h", 0.2036, 0, 0.5], ["F", "8n", 0, 0.2958, 0.2836]], "relaxed_in": "r²SCAN", "starting_structure": "a calculated one from the Alexandria database"}, "ground_state": {"method": "r²SCAN", "program": "our DFT code", "energy_above_hull_meV_per_atom": 53, "magnetic_order": "antiferromagnetic"}, "notes_on_the_results": {"notes": ["The remaining notes are on the crystal's structure and ground state.", "Without a U, the gap in r²SCAN of a compound with moments on an open d shell can be several times too narrow."]}, "run_times": {"this_property": ["Our DFT code, r²SCAN single point with density of states (24 atoms, 96 k-points, 768-point k-mesh for the density of states, spin-polarised): 63 s on 16 vCPUs (Intel Xeon)."]}}